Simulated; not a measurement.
{"series": "Core levels after a step on hydroxylated monoclinic HfO₂(-111), with 2.3 terminal OH and 2.3 bridging OH per nm²: MoO₂Cl₂ loses one Cl after another, the first as it arrives from the gas", "what_changes": "the number of ligands already lost", "about": "These values are gathered from the members' own records, and the series may have further members that aren't given here. A pair of members is compared in the methods that have both. The methods disagree on it if two put it in opposite orders, each by more than any stated margin, and it's otherwise too close to tell if one is within that margin. Signs are counted likewise. A percentage is null where the mean size is within the margin. Agreement between methods doesn't show that they're right.", "quantities": [{"quantity": "Mo 3d5/2 binding energy from the clean face's vacuum level, in eV", "methods_and_checks": ["Plane-wave PAW DFT in VASP 6.6.1, as the difference of total energies with and without a core hole, corrected on a surface for the hole's periodic images. Each functional takes the same structure, which r²SCAN+rVV10 in our DFT code relaxed, mostly from a learned potential's proposal. Each element's binding energies are tied to one measured line, so the functionals' agreement on their size shows little, and it's their changes between members that test them. The runs have a frozen core, and on our test molecules r²SCAN's 2p shifts of Al, Si, P and S were on average 6 to 7% larger than all-electron PySCF's, by up to 0.6 eV, and some metals' were off by as large a share or more. A small shift whose initial- and final-state parts nearly cancel can be off by a larger one. A member with unlike atoms of an element gives the sort that its note names. Unless the quantity names an element, that atom can be of another element from one member to the next, as the one that binds comes first. Outside metals each face has its own zero, its vacuum level, so a change of binding energy between faces includes that of their potentials, and spectra wouldn't show it as it stands. Members can differ in their site and coverage, and their own records have the known errors."], "members": [{"member": "0", "note": "3d5/2 of Mo in ClMoO2, bonded to 2 O and Cl, and to 2 O of the surface; its own record has a doubt; its sort is unchecked against measurements. Its energy was slow to settle, probably as electrons drifted into a level that the hole pulls down, so every functional's value may include some or all of that transfer.", "r²SCAN": 237.81, "HSE06": 238.67, "PBEsol": 237.27}, {"member": "1", "note": "3d5/2 of Mo in MoO2, bonded to 2 O, and to 3 O of the surface; its own record has a doubt; its sort is unchecked against measurements", "r²SCAN": 237.0, "HSE06": 237.77, "PBEsol": 236.53}], "agreement": {"margin": 0.1, "all methods": {"on_each_member's_sign": {"agree": 2, "disagree": 0}, "on_each_pair's_order": {"agree": 1, "disagree": 0}}, "HSE06 against r²SCAN": {"on_each_member's_sign": {"agree": 2, "disagree": 0}, "on_each_pair's_order": {"agree": 1, "disagree": 0}, "mean_difference": 0.815, "mean_absolute_difference_as_percent_of_the_mean_size": 0.3, "mean_absolute_difference_in_changes_between_members_as_percent_of_their_mean_size": 11.1}, "PBEsol against r²SCAN": {"on_each_member's_sign": {"agree": 2, "disagree": 0}, "on_each_pair's_order": {"agree": 1, "disagree": 0}, "mean_difference": -0.505, "mean_absolute_difference_as_percent_of_the_mean_size": 0.2, "mean_absolute_difference_in_changes_between_members_as_percent_of_their_mean_size": 8.6}}}, {"quantity": "O 1s binding energy from the clean face's vacuum level, in eV", "methods_and_checks": ["Plane-wave PAW DFT in VASP 6.6.1, as the difference of total energies with and without a core hole, corrected on a surface for the hole's periodic images. Each functional takes the same structure, which r²SCAN+rVV10 in our DFT code relaxed, mostly from a learned potential's proposal. Each element's binding energies are tied to one measured line, so the functionals' agreement on their size shows little, and it's their changes between members that test them. The runs have a frozen core, and on our test molecules r²SCAN's 2p shifts of Al, Si, P and S were on average 6 to 7% larger than all-electron PySCF's, by up to 0.6 eV, and some metals' were off by as large a share or more. A small shift whose initial- and final-state parts nearly cancel can be off by a larger one. A member with unlike atoms of an element gives the sort that its note names. Unless the quantity names an element, that atom can be of another element from one member to the next, as the one that binds comes first. Outside metals each face has its own zero, its vacuum level, so a change of binding energy between faces includes that of their potentials, and spectra wouldn't show it as it stands. Members can differ in their site and coverage, and their own records have the known errors."], "members": [{"member": "0", "note": "1s of O in ClMoO2, bonded to Mo, and to Hf of the surface; its sort is unchecked against measurements", "r²SCAN": 535.97, "HSE06": 536.03, "PBEsol": 536.04}, {"member": "1", "note": "1s of O in MoO2, bonded to Mo, and to Hf of the surface; its own record has a doubt; its sort is unchecked against measurements", "r²SCAN": 535.27, "HSE06": 535.28, "PBEsol": 535.41}], "agreement": {"margin": 0.1, "all methods": {"on_each_member's_sign": {"agree": 2, "disagree": 0}, "on_each_pair's_order": {"agree": 1, "disagree": 0}}, "HSE06 against r²SCAN": {"on_each_member's_sign": {"agree": 2, "disagree": 0}, "on_each_pair's_order": {"agree": 1, "disagree": 0}, "mean_difference": 0.035, "mean_absolute_difference_as_percent_of_the_mean_size": 0.0, "mean_absolute_difference_in_changes_between_members_as_percent_of_their_mean_size": 7.1}, "PBEsol against r²SCAN": {"on_each_member's_sign": {"agree": 2, "disagree": 0}, "on_each_pair's_order": {"agree": 1, "disagree": 0}, "mean_difference": 0.105, "mean_absolute_difference_as_percent_of_the_mean_size": 0.0, "mean_absolute_difference_in_changes_between_members_as_percent_of_their_mean_size": 10.0}}}, {"quantity": "shift from the substrate's own line, of a surface atom that the species has changed, in eV", "methods_and_checks": ["Plane-wave PAW DFT in VASP 6.6.1, as the difference of total energies with and without a core hole, corrected on a surface for the hole's periodic images. Each functional takes the same structure, which r²SCAN+rVV10 in our DFT code relaxed, mostly from a learned potential's proposal. Each element's binding energies are tied to one measured line, so the functionals' agreement on their size shows little, and it's their changes between members that test them. The runs have a frozen core, and on our test molecules r²SCAN's 2p shifts of Al, Si, P and S were on average 6 to 7% larger than all-electron PySCF's, by up to 0.6 eV, and some metals' were off by as large a share or more. A small shift whose initial- and final-state parts nearly cancel can be off by a larger one. A member with unlike atoms of an element gives the sort that its note names. Unless the quantity names an element, that atom can be of another element from one member to the next, as the one that binds comes first. Outside metals each face has its own zero, its vacuum level, so a change of binding energy between faces includes that of their potentials, and spectra wouldn't show it as it stands. Members can differ in their site and coverage, and their own records have the known errors."], "members": [{"member": "0", "note": "4f7/2 of surface Hf bonded to 6 O, and to O of the species; its sort is unchecked against measurements", "r²SCAN": 0.16, "HSE06": 0.17, "PBEsol": 0.15}, {"member": "1", "note": "4f7/2 of surface Hf bonded to 6 O, and to O of the species; its own record has a doubt; its sort is unchecked against measurements", "r²SCAN": 0.07, "HSE06": 0.08, "PBEsol": 0.08}], "agreement": {"margin": 0.1, "all methods": {"on_each_member's_sign": {"agree": 1, "disagree": 0, "too_close_to_tell": 1}, "on_each_pair's_order": {"agree": 0, "disagree": 0, "too_close_to_tell": 1}}, "HSE06 against r²SCAN": {"on_each_member's_sign": {"agree": 1, "disagree": 0, "too_close_to_tell": 1}, "on_each_pair's_order": {"agree": 0, "disagree": 0, "too_close_to_tell": 1}, "mean_difference": 0.01, "mean_absolute_difference_as_percent_of_the_mean_size": 8.7, "mean_absolute_difference_in_changes_between_members_as_percent_of_their_mean_size": null}, "PBEsol against r²SCAN": {"on_each_member's_sign": {"agree": 1, "disagree": 0, "too_close_to_tell": 1}, "on_each_pair's_order": {"agree": 0, "disagree": 0, "too_close_to_tell": 1}, "mean_difference": 0.0, "mean_absolute_difference_as_percent_of_the_mean_size": 8.7, "mean_absolute_difference_in_changes_between_members_as_percent_of_their_mean_size": null}}}]}